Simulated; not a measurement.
{"formula": "CsLiAc2O4", "space_group": "Cmcm", "property": "band gap", "method": {"name": "HSE06, without phonons or spin–orbit coupling, but for the values that name the coupling", "program": "dft", "known_error": "In our tests on crystals other than halides to which it gave 4 to 6 eV, HSE06 missed 14 measured band gaps by 0.4 eV on average, nearly always too narrow, and 28 edges of absorption by as much, either way."}, "notes": ["The change that spin–orbit coupling makes to the gap is from HSE06 made self-consistent with it.", "Coordinates of k are in the reciprocal axes of the conventional cell."], "values": {"band_gap_eV": 4.39, "gap_type": "indirect", "valence_top_at": "zone-boundary point k = (0.5, 0.5, 0)", "conduction_bottom_at": "zone-boundary point k = (0, 1, 0)", "least_direct_gap_eV": 4.49, "least_direct_gap_at": "zone-boundary point k = (0, 1, 0)", "band_gap_with_spin_orbit_eV": 4.14, "least_direct_gap_with_spin_orbit_eV": 4.3}, "structure": {"cell": {"a": 3.854, "b": 13.02, "c": 12.374}, "sites": [["Cs", "4c", 0, 0.1004, 0.25], ["Li", "4c", 0, 0.813, 0.25], ["Ac", "8f", 0, 0.3677, 0.0567], ["O", "4a", 0, 0, 0], ["O", "4c", 0, 0.3894, 0.25], ["O", "8f", 0, 0.2459, 0.6027]], "relaxed_in": "r²SCAN", "starting_structure": "a calculated one from the Alexandria database"}, "ground_state": {"method": "r²SCAN", "program": "dft", "energy_above_hull_meV_per_atom": 14, "band_gap_eV": 3.49, "band_gap_with_spin_orbit_eV": 3.28, "magnetic_order": "none"}, "run_times": {"this_property": ["HSE06 single point with band energies (16 atoms, 24 k-points, bands at 3 k-points): 15 s on 32 vCPUs (Intel Xeon).", "HSE06 single point with band energies (16 atoms, 12 k-points, bands at 1 k-point): 25 s on 16 vCPUs (Intel Xeon).", "HSE06+SOC single point with band energies (16 atoms, 12 k-points, bands at 1 k-point): 6.1 min on 32 vCPUs (Intel Xeon).", "Together these used 3.5 vCPU-hours."]}}